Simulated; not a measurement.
{"formula": "EuP5O14", "space_group": "P2_1/c", "property": "Mössbauer parameters", "of": {"nucleus": "151Eu"}, "method": {"name": "r²SCAN", "program": "dft", "known_error": "In our tests its isomer shifts missed 26 measured ones by 1.3 mm/s on average, of a range of 14."}, "notes": ["The parameters are for atoms at rest. Velocities are for the γ ray of 21.54 keV. The coupling is eQVzz, for the ground level's tabulated quadrupole moment Q of +903 mb (Stone, IAEA, INDC(NDS)-0833, 2021).", "The isomer shift is against EuF₃, from the density at the nucleus by a straight line that is fitted to the measured shifts of 26 sites. It spreads the shifts of Eu(II) about half as widely again as they are measured. For Eu(III) it has held only in oxides and a fluoride. Beside Cl and Br, r²SCAN left that ion partly divalent, and its shift 4 mm/s too low. We haven't compared this nucleus's calculated couplings with measured ones.", "Spin–orbit coupling is left out, which can move the gradients at and beside Eu. In our tests it moved some heavy elements' by next to nothing, and Bi's in Bi₂Se₃ by over half.", "The gradients are those of the magnetic state, whose order, uneven filling of the orbitals or slight distortion can give a site a gradient or an asymmetry that the structure's symmetry forbids.", "The line was fitted to shifts from −13.6 to +0.8 mm/s, so one outside that range may be further off.", "The remaining notes are on the crystal's structure and ground state.", "r²SCAN puts Eu's filled 4f levels too high, which narrows the gap of a compound of divalent Eu or closes it, and its volume can be 5% too small. It also binds trivalent Eu too weakly, by about 0.6 eV for each Eu atom beyond its usual error, in our test against measurement.", "Beside the open 4f shell of trivalent Ce, Eu or Yb, the gap in r²SCAN usually opens at the 4f levels, and was 4 to 8 times too narrow in our tests on five oxides.", "r²SCAN can choose the wrong magnetic order, or give one to a crystal that really has none."], "caution": "The crystal's structure or ground state is in some doubt; see the notes after the results.", "structure": {"cell": {"a": 8.758, "b": 8.965, "c": 12.974, "beta": 90.61}, "sites": [["Eu", "4e", 0.2214, 0.1894, 0.0016], ["P", "4e", 0.0106, 0.5081, 0.7027], ["P", "4e", 0.1843, 0.7451, 0.4998], ["P", "4e", 0.2518, 0.5468, 0.165], ["P", "4e", 0.276, 0.5518, 0.836], ["P", "4e", 0.4915, 0.0031, 0.8272], ["O", "4e", 0.0304, 0.6865, 0.9926], ["O", "4e", 0.0839, 0.1202, 0.8517], ["O", "4e", 0.0864, 0.5673, 0.2067], ["O", "4e", 0.0884, 0.1156, 0.1495], ["O", "4e", 0.1332, 0.6015, 0.77], ["O", "4e", 0.2084, 0.5823, 0.4983], ["O", "4e", 0.267, 0.0964, 0.3827], ["O", "4e", 0.2736, 0.6936, 0.1014], ["O", "4e", 0.2799, 0.0917, 0.6084], ["O", "4e", 0.2951, 0.6847, 0.9131], ["O", "4e", 0.3596, 0.5792, 0.259], ["O", "4e", 0.4154, 0.5828, 0.7649], ["O", "4e", 0.4161, 0.1155, 0.1241], ["O", "4e", 0.4219, 0.1236, 0.8884]], "relaxed_in": "r²SCAN", "starting_structure": "a calculated one from the Materials Project"}, "values": {"sites": {"Eu": {"isomer_shift_mm_per_s": 1.3, "quadrupole_coupling_mm_per_s": null}}}, "ground_state": {"method": "r²SCAN", "program": "dft", "energy_above_hull_meV_per_atom": 0, "magnetic_order": "ferromagnetic", "kind_of_order_is_decided_in_this_method": false}, "notes_on_the_results": {"notes": ["At Eu the calculation gives a quadrupole coupling eQVzz of ±11.29 mm/s, from Vzz = ±8.99 and η = 0.99, with Vzz in 10²¹ V/m².", "No quadrupole coupling is given as a value, since the f shell isn't half full, and this calculation can't be relied on for which of its orbitals are filled.", "No hyperfine field is given, since in our tests at Eu and Gd its contact part was 3 to 8 times the whole measured field.", "The remaining notes are on the crystal's structure and ground state.", "Learned potentials relaxed some other structures of this formula and put them higher, and DFT didn't calculate them, so one may still be lower.", "Its Eu has a moment of about 6 μB, which marks it as trivalent, or nearly so. The real trivalent ion has no moment in its ground state, since its orbital moment, which is left out here, cancels its spin. r²SCAN also puts its one empty majority-spin 4f level at or just above the Fermi level, which closes any real gap or makes it far too narrow.", "The magnetic order is undecided, since the lowest states are too close to rank with confidence."]}, "run_times": {"this_property": ["r²SCAN single point with electric field gradients (80 atoms, 36 k-points, spin-polarised): 5.9 min on 16 vCPUs (Intel Xeon)."]}}